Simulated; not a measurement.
{"material": "amorphous SiO₂/largely crystalline HfO₂ with an oxide layer of 75% Pa and 25% Ga", "family": "dipole layers between amorphous silica and largely crystalline hafnia", "design": {"dopant": "Pa", "codopant": "Ga", "share": 25}, "added_cations_1e14_per_cm2": {"Ga": 1.81, "Pa": 5.44}, "method": "Learned potentials made this structure. NEP89 quenched the two films, and PET-MAD relaxed them, and then, with every mass set to 25 u, melted the middle of the stack at 5000 K, held it at 3200 K for 4.5 ps, cooled it to 1400 K in 9 ps and then to 100 K, and relaxed it. r²SCAN at 500 eV (PAW, Γ point, dipole correction) then relaxed it for up to 12 steps, towards 0.12 eV/Å. Atoms tagged 0 stayed where the potentials put them, and those tagged 2 moved as one body. The undoped stacks' and crystalline oxides' values were calculated beforehand in the DFT code, with the same PAW files. A threshold shift is the vacuum step of a blank, which is the same stack with a layer of HfO₂, less this stack's.", "check_against_measurements": "This method missed its check: for six elements, differences between mean shifts were 0.32 V off, where 0.25 was allowed and predicting no change gives 0.44. That supports a large change's direction, and not its size. The other quantities are unchecked. No measured shift was compared for Ga. No measured shift was compared for Pa.", "limits": "There is no silicon channel, gate metal or fixed charge, and the layer was put at the interface by hand. The potentials have no explicit long-range electrostatics. PET-MAD's energies favour large dipoles more than r²SCAN's do, so it probably exaggerates differences between layers. The slab's free faces can set its gap. The melt's height is fixed by an assumed volume for each oxide, which the added thickness mostly repeats.", "note": "This is one small glass. Its step scatters from glass to glass by 0.6 to 1.2 V, depending on the layer, so only the mean of many is a prediction. A state's shares are as the DFT code divides it among the atoms, and another division would give other shares.", "zero_of_the_shifts": "The blank only adds HfO₂ to HfO₂, which should shift nothing, yet its vacuum step lies 0.26 ± 0.05 V from that of the stack with no layer, for an unknown cause. So the zero of these shifts is unsure by about that much, and those from the blank were mostly more negative than the measured ones. This layer's mean shift is negative from the blank and positive from the stack with no layer, so the calculation doesn't show which way it moves a threshold.", "threshold_shift_of_all_cells_V": {"mean": -0.136, "standard_error": 0.065, "cells": 128, "mean_from_the_stack_with_no_layer": 0.129}, "r2SCAN": {"vacuum_step_hafnia_less_silica_eV": -2.648, "slab_gap_eV": 2.324, "highest_filled_state_shares": {"O": 0.95, "Si": 0.04, "Hf": 0.0, "Pa": 0.0, "Ga": 0.01}, "lowest_empty_state_shares": {"O": 0.12, "Si": 0.0, "Hf": 0.01, "Pa": 0.87, "Ga": 0.0}, "threshold_shift_V": 0.973, "largest_force_left_eV_per_angstrom": 0.506, "dopants": {"Ga": {"effective_coordination_number": 4.41, "oxygen_bond_angstrom": 1.875, "share_of_its_oxygens_on_Si": 0.56, "share_of_its_oxygens_on_Hf": 0.44}, "Pa": {"effective_coordination_number": 5.19, "oxygen_bond_angstrom": 2.165, "share_of_its_oxygens_on_Si": 0.3, "share_of_its_oxygens_on_Hf": 0.63}}, "Si_O_Si_bridges": 40, "oxygens_on_one_Si": 16, "O_O_bonds": 0}, "structure_from_the_learned_potentials": {"cell_angstrom": [10.5, 10.5, 30.0], "elements": "O O O Si O O O Si Si Si O O O O Si O O O O O O O O O O Si Si O O O Si Si O Si O O Si O O O Si Si Si O Si O O Si O O O O O O O O Si O Si O O Si Si O Si O Si Si O Si O O O Hf O O Hf O O Hf O O O Hf O O Hf Hf Hf O O Hf Hf O O O Hf Hf O O O O O O O Hf O Hf Hf Hf O O O O O O O Hf O O Hf O O Hf O Hf O O O Hf Hf O Hf O O O O O O O O Hf Hf O O Pa O Pa O O O O O Ga O Pa O O O O Pa O O O O Pa O Ga Pa O", "tags": "10011101101011011000001010011010111000100000101001110010001011000011011122122111111212222111221121222212211112121222111122112111111121211222212111111111111111111111111111", "positions_angstrom": [[6.28, 9.811, 12.432], [8.244, 7.063, 5.349], [1.873, 1.411, 7.168], [2.363, 2.797, 11.016], [1.57, 3.666, 12.128], [2.484, 6.406, 10.35], [1.326, 9.439, 7.437], [7.54, 5.978, 11.344], [10.339, 2.896, 9.69], [7.905, 9.722, 8.644], [5.112, 2.771, 12.769], [9.821, 8.393, 6.627], [7.389, 7.554, 11.687], [7.115, 7.411, 18.48], [4.308, 3.884, 6.557], [0.646, 10.226, 12.074], [5.972, 3.06, 10.11], [9.495, 9.501, 8.974], [7.973, 9.884, 5.433], [5.726, 4.216, 5.834], [7.394, 2.097, 5.701], [3.8, 10.243, 7.662], [8.631, 4.562, 14.913], [7.485, 3.846, 7.75], [7.579, 5.851, 9.705], [7.238, 3.66, 6.137], [0.405, 1.994, 6.917], [1.442, 3.043, 9.718], [6.294, 5.037, 11.804], [1.698, 5.361, 7.904], [1.714, 3.948, 13.703], [2.68, 9.256, 8.285], [3.667, 3.721, 10.74], [2.141, 10.165, 11.38], [9.933, 2.175, 11.074], [7.784, 0.582, 7.763], [1.443, 4.853, 6.373], [3.001, 4.612, 5.863], [1.168, 4.05, 16.319], [8.394, 4.509, 5.359], [8.338, 4.94, 8.608], [3.43, 1.327, 7.558], [1.965, 6.646, 8.843], [0.536, 7.417, 8.9], [6.382, 8.764, 11.175], [4.382, 4.26, 8.161], [9.447, 4.229, 9.574], [0.031, 8.687, 8.03], [7.431, 8.528, 7.606], [2.246, 9.774, 9.788], [2.912, 9.018, 12.177], [5.04, 8.101, 10.666], [0.649, 3.451, 6.28], [0.347, 5.81, 5.57], [7.058, 9.666, 9.988], [4.195, 2.248, 6.47], [9.213, 5.822, 5.885], [9.158, 5.789, 7.512], [6.13, 3.423, 11.702], [9.852, 1.128, 6.037], [4.772, 0.859, 18.26], [10.248, 9.834, 13.351], [8.248, 0.815, 6.209], [3.086, 7.684, 8.224], [8.273, 8.459, 6.19], [10.147, 2.132, 8.313], [4.189, 5.549, 14.219], [4.517, 3.286, 9.443], [3.798, 1.894, 9.03], [7.248, 10.285, 13.628], [0.711, 5.192, 13.847], [9.467, 2.008, 17.035], [9.055, 1.098, 22.375], [5.132, 9.934, 23.076], [9.169, 8.352, 17.465], [3.858, 2.792, 24.274], [5.331, 6.255, 22.764], [0.21, 0.014, 18.056], [9.249, 5.734, 20.182], [2.419, 4.229, 20.574], [5.456, 5.739, 17.265], [8.495, 4.572, 17.842], [9.714, 2.684, 19.516], [2.751, 7.817, 24.02], [1.353, 4.671, 18.845], [0.963, 4.468, 22.581], [5.225, 2.722, 22.733], [7.685, 1.055, 23.912], [0.294, 6.464, 22.563], [5.34, 8.757, 16.802], [3.976, 3.592, 17.229], [7.268, 8.658, 16.618], [2.511, 4.471, 23.883], [3.312, 9.772, 24.469], [8.784, 3.818, 22.033], [6.968, 7.026, 21.642], [10.393, 2.666, 22.84], [1.474, 0.951, 19.667], [5.93, 8.203, 23.565], [6.78, 6.042, 24.261], [3.717, 4.375, 22.238], [6.245, 4.44, 22.357], [1.619, 2.097, 18.015], [8.645, 9.576, 23.874], [1.057, 8.412, 23.111], [5.079, 2.591, 14.712], [4.588, 8.182, 19.541], [8.782, 0.842, 18.84], [8.159, 3.968, 20.026], [7.906, 7.676, 23.435], [0.457, 6.836, 16.082], [9.054, 2.725, 24.393], [2.515, 9.99, 16.764], [1.38, 2.801, 24.446], [1.481, 6.226, 24.325], [1.035, 0.809, 22.905], [2.62, 7.544, 17.888], [5.531, 6.378, 19.076], [6.493, 2.877, 16.381], [1.763, 6.296, 21.189], [10.142, 9.905, 22.312], [3.785, 7.845, 22.362], [10.399, 0.059, 20.471], [5.252, 2.711, 18.594], [6.069, 0.112, 24.651], [10.328, 3.668, 17.779], [9.42, 7.969, 21.936], [1.403, 2.513, 21.001], [6.278, 4.579, 19.614], [2.58, 7.678, 19.96], [4.091, 9.563, 18.019], [7.519, 9.156, 14.735], [7.817, 4.368, 23.759], [3.956, 2.971, 20.044], [6.348, 0.993, 22.347], [8.119, 9.661, 19.803], [3.452, 1.588, 15.216], [6.579, 2.807, 24.242], [9.21, 6.101, 23.771], [3.735, 0.995, 22.398], [3.936, 6.083, 24.283], [7.088, 4.962, 16.297], [2.61, 1.191, 24.044], [2.618, 9.814, 19.706], [10.088, 8.21, 13.503], [9.403, 3.041, 12.942], [7.722, 6.785, 15.726], [0.697, 8.612, 17.141], [3.503, 6.315, 15.474], [2.602, 1.26, 11.473], [7.701, 0.154, 17.185], [0.99, 2.575, 14.215], [6.536, 1.034, 14.487], [3.544, 7.421, 11.48], [3.613, 5.757, 19.542], [9.497, 6.401, 14.332], [8.808, 5.477, 12.279], [8.916, 2.042, 14.56], [7.215, 2.168, 19.306], [8.782, 0.025, 13.026], [2.752, 5.305, 17.152], [5.557, 4.744, 14.724], [3.241, 4.131, 14.205], [4.094, 6.365, 12.892], [0.386, 10.286, 14.826], [1.528, 1.335, 15.991], [7.546, 2.787, 12.158], [7.851, 1.592, 15.996], [8.808, 7.721, 19.732], [0.552, 7.927, 19.364]]}, "structure_after_r2SCAN": {"cell_angstrom": [10.5, 10.5, 30.0], "elements": "O O O Si O O O Si Si Si O O O O Si O O O O O O O O O O Si Si O O O Si Si O Si O O Si O O O Si Si Si O Si O O Si O O O O O O O O Si O Si O O Si Si O Si O Si Si O Si O O O Hf O O Hf O O Hf O O O Hf O O Hf Hf Hf O O Hf Hf O O O Hf Hf O O O O O O O Hf O Hf Hf Hf O O O O O O O Hf O O Hf O O Hf O Hf O O O Hf Hf O Hf O O O O O O O O Hf Hf O O Pa O Pa O O O O O Ga O Pa O O O O Pa O O O O Pa O Ga Pa O", "tags": "10011101101011011000001010011010111000100000101001110010001011000011011122122111111212222111221121222212211112121222111122112111111121211222212111111111111111111111111111", "positions_angstrom": [[6.259, 9.95, 12.388], [8.244, 7.063, 5.349], [1.873, 1.411, 7.168], [2.314, 2.834, 11.031], [1.516, 3.726, 12.141], [2.476, 6.421, 10.358], [1.326, 9.439, 7.437], [7.472, 6.054, 11.318], [10.334, 2.898, 9.667], [7.905, 9.722, 8.644], [5.06, 2.959, 12.785], [9.821, 8.393, 6.627], [7.333, 7.624, 11.688], [7.04, 6.924, 18.333], [4.308, 3.884, 6.557], [0.587, 10.192, 12.17], [5.941, 3.103, 10.107], [9.495, 9.501, 8.974], [7.973, 9.884, 5.433], [5.726, 4.216, 5.834], [7.394, 2.097, 5.701], [3.8, 10.243, 7.662], [8.398, 4.793, 15.14], [7.485, 3.846, 7.75], [7.594, 5.883, 9.697], [7.238, 3.66, 6.137], [0.405, 1.994, 6.917], [1.422, 3.102, 9.72], [6.194, 5.143, 11.749], [1.698, 5.361, 7.904], [1.605, 3.93, 13.75], [2.68, 9.256, 8.285], [3.629, 3.728, 10.741], [2.068, 10.179, 11.401], [9.934, 2.153, 11.045], [7.784, 0.582, 7.763], [1.443, 4.853, 6.373], [3.001, 4.612, 5.863], [1.2, 3.841, 16.328], [8.394, 4.509, 5.359], [8.338, 4.94, 8.608], [3.43, 1.327, 7.558], [1.965, 6.646, 8.843], [0.536, 7.417, 8.9], [6.345, 8.853, 11.169], [4.382, 4.26, 8.161], [9.418, 4.221, 9.612], [0.031, 8.687, 8.03], [7.431, 8.528, 7.606], [2.206, 9.78, 9.803], [2.863, 9.051, 12.203], [4.999, 8.205, 10.658], [0.649, 3.451, 6.28], [0.347, 5.81, 5.57], [7.059, 9.704, 9.983], [4.195, 2.248, 6.47], [9.213, 5.822, 5.885], [9.158, 5.789, 7.512], [6.077, 3.526, 11.675], [9.852, 1.128, 6.037], [4.546, 0.834, 18.48], [10.194, 9.869, 13.478], [8.248, 0.815, 6.209], [3.086, 7.684, 8.224], [8.273, 8.459, 6.19], [10.147, 2.132, 8.313], [4.02, 5.707, 14.235], [4.484, 3.292, 9.443], [3.798, 1.894, 9.03], [7.154, 10.416, 13.638], [0.377, 4.971, 13.912], [9.348, 2.106, 16.997], [8.29, 1.056, 22.266], [4.367, 9.893, 22.967], [9.053, 8.32, 17.269], [3.093, 2.75, 24.164], [4.566, 6.213, 22.654], [0.004, 0.022, 17.97], [8.956, 5.812, 20.468], [2.07, 4.094, 20.392], [4.921, 5.923, 17.421], [8.471, 4.746, 17.906], [9.501, 2.736, 19.478], [1.986, 7.776, 23.911], [1.154, 4.893, 18.738], [0.198, 4.426, 22.471], [4.46, 2.68, 22.624], [6.92, 1.013, 23.802], [-0.471, 6.422, 22.454], [5.2, 8.816, 17.04], [3.732, 3.645, 17.618], [7.091, 8.846, 16.641], [1.746, 4.429, 23.774], [2.547, 9.73, 24.359], [8.062, 3.774, 21.946], [6.106, 6.895, 21.405], [9.628, 2.624, 22.731], [1.017, 0.824, 19.724], [5.166, 8.161, 23.456], [6.015, 6.001, 24.152], [2.952, 4.333, 22.128], [5.481, 4.399, 22.247], [1.427, 2.118, 18.233], [7.88, 9.534, 23.764], [0.292, 8.371, 23.001], [5.075, 2.794, 14.72], [4.311, 8.256, 19.715], [8.499, 0.87, 18.639], [7.949, 4.032, 19.887], [7.141, 7.635, 23.326], [0.361, 6.862, 16.02], [8.289, 2.683, 24.284], [2.388, 10.11, 16.812], [0.615, 2.759, 24.336], [0.717, 6.184, 24.215], [0.27, 0.767, 22.796], [2.434, 7.606, 17.936], [5.337, 6.53, 19.429], [6.434, 3.135, 16.361], [1.18, 6.272, 21.174], [9.378, 9.863, 22.203], [3.02, 7.803, 22.253], [9.75, -0.059, 20.343], [5.038, 2.681, 18.834], [5.304, 0.07, 24.542], [10.242, 3.722, 17.756], [8.575, 8.008, 21.77], [1.081, 2.449, 20.953], [6.073, 4.553, 19.381], [2.219, 7.614, 20.075], [3.851, 9.567, 18.178], [7.19, 9.269, 14.754], [7.052, 4.327, 23.649], [3.876, 2.891, 20.397], [5.583, 0.952, 22.238], [7.616, 9.519, 19.095], [3.523, 1.793, 15.406], [5.814, 2.766, 24.132], [8.445, 6.059, 23.662], [2.97, 0.954, 22.288], [3.171, 6.041, 24.173], [6.788, 5.291, 16.63], [1.846, 1.149, 23.935], [2.226, 9.759, 19.803], [9.897, 8.254, 13.66], [9.399, 3.202, 12.776], [7.383, 6.95, 15.714], [0.62, 8.698, 16.928], [3.214, 6.493, 15.409], [2.493, 1.289, 11.49], [7.56, 0.36, 16.911], [1.095, 2.431, 14.165], [6.519, 1.258, 14.411], [3.514, 7.491, 11.446], [3.421, 5.807, 19.797], [9.234, 6.438, 14.429], [8.689, 5.5, 12.306], [8.914, 2.377, 14.467], [7.032, 2.162, 19.272], [8.744, 0.114, 13.213], [2.799, 5.446, 17.173], [5.352, 4.951, 14.899], [3.112, 4.268, 14.226], [4.056, 6.459, 12.879], [0.351, 10.269, 14.965], [1.584, 1.557, 16.092], [7.51, 2.911, 12.118], [7.801, 1.895, 15.849], [8.709, 7.726, 19.416], [0.291, 7.934, 19.211]]}, "run_times": ["melt and quench of 2 cells with the learned potential PET-MAD, 64 runs (170 atoms): 2,707 to 6,638 s each on 4 vCPUs (AMD EPYC, Intel Xeon).", "r²SCAN relaxation, 128 runs (170 atoms): 291 to 1,567 s each on 16 vCPUs (AMD EPYC, Intel Xeon).", "HSE06 single point, 4 runs (170 atoms): 476 to 1,054 s each on 16 vCPUs (AMD EPYC, Intel Xeon)."]}